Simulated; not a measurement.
{"material": "amorphous Ge₄₁Sn₁₃Se₂₇Te₁₉", "family": "selector and phase-change alloys", "design": {"base": "Ge", "second": "Te", "second_percent": 19, "third": "Sn", "third_percent": 13, "fourth": "Se", "fourth_percent": 27}, "nominal_atomic_percent": {"Ge": 41.0, "Se": 27.0, "Sn": 13.0, "Te": 19.0}, "method": "One cell of this glass, which learned potentials quenched from the melt and DFT then relaxed. One cell's values scatter about the glass's. The melts were cooled under a load, which was chosen to bring six trial glasses near their measured densities. So fast a quench leaves more disorder than a real glass has, and the composition may really crystallise or unmix. VASP then calculated the cells in r²SCAN+rVV10 at one k-point, without spin. A cell counts as relaxed if no force is over 0.15 eV/Å. A learned potential proposes how the ions follow a strain or a field, and directions in which it slides are pinned. That can leave one cell's modulus a fifth too high. The moduli are Voigt's averages, an upper bound. Neighbours are counted within 0.4 Å of the sum of their covalent radii but not across four-membered rings, and their means are over the atoms. The mean bond length averages each kind of bond's median. The formation energy is from the elements' crystals and molecules, whose runs had their own cutoff and k-meshes, with no correction. The electrons' responses are plain r²SCAN's. The spectrum is of independent electrons on a finer mesh, with the empty bands raised by HSE06's shift. Tauc's line is fitted where α is 100,000 to 400,000 per cm. The index is at 1550 nm, from that spectrum alone. The index leaves out the defects' absorption, below the Tauc gap or under 0.25 eV in r²SCAN. A nearly gapless cell's index can be a fifth from the others'.", "check_against_measurements": {"summary": "Against measurements on chalcogenide films and glasses, this method's mean error, and its root-mean-square error in a change, were: density 3% low and 4% (32 cases, and 1 with no value); Young's modulus 14% low and 20% (32 cases); index 7% high and 11% (18 cases); dielectric constant κ 4% high and 24% (8 cases, and 2 with no value); Tauc gap 22% low and 29% (27 cases). Over amorphous materials of all sorts, they were 1% high and 2% for 50 bond lengths, and 1% high and 13% for 53 coordination numbers. Between like materials the Tauc gap did no better than predicting no change. There were too few cases to judge dielectric constant κ. No formation energy or thermal conductivity was compared.", "properties": {"density": {"bar": "met", "least_change_taken_as_resolved": "10%"}, "Young's modulus": {"bar": "missed, with an error in a change of 20%, against a bar of 13% and 44% for predicting no change", "least_change_taken_as_resolved": "22%"}, "refractive index": {"bar": "missed, with an error in a change of 11%, against a bar of 3.5% and 22% for predicting no change", "least_change_taken_as_resolved": "13%"}, "mean bond length": {"bar": "missed, with an error in a change of 2.7% among films, against a bar of 2% and 22% for predicting no change", "least_change_taken_as_resolved": "4%"}, "mean coordination number": {"bar": "missed, with an error in a change of 13% (15% among films), against a bar of 10% and 69% for predicting no change", "least_change_taken_as_resolved": "17%"}}, "failed": {"Tauc gap, between like materials": "an error in a change of 29%, against a bar of 9% and 24% for predicting no change"}}, "atoms_in_the_cell": {"Ge": 41, "Se": 27, "Sn": 13, "Te": 19}, "density_g_per_cm3": 5.337, "youngs_modulus_gpa": 31.771, "mean_coordination": 3.16, "mean_bond_length_angstrom": 2.643, "formation_energy_ev_per_atom": -0.087, "bulk_modulus_gpa": 24.87, "shear_modulus_gpa": 12.342, "failures": [], "structure_from_the_learned_potential": {"cubic_cell_side_angstrom": 14.103, "positions_angstrom": {"Ge": [[2.794, 7.273, 12.37], [12.466, 5.783, 6.629], [10.961, 4.258, 2.701], [8.526, 1.01, 3.771], [6.567, 9.783, 13.704], [8.732, 7.973, 2.521], [9.655, 8.536, 6.323], [10.404, 6.285, 9.894], [10.896, 6.696, 2.325], [6.526, 4.232, 3.207], [0.73, 2.109, 12.414], [6.066, 0.433, 7.954], [2.368, 9.705, 12.211], [1.373, 5.767, 10.978], [13.752, 5.014, 0.226], [5.088, 1.544, 5.948], [4.845, 9.749, 11.8], [1.664, 9.531, 9.763], [9.435, 12.932, 5.356], [7.492, 7.502, 0.368], [10.618, 8.813, 10.253], [4.828, 13.601, 4.461], [13.804, 4.324, 12.013], [8.008, 12.952, 7.519], [13.422, 0.151, 4.897], [5.313, 2.081, 1.967], [8.005, 11.409, 1.134], [8.003, 1.144, 10.923], [7.932, 4.076, 7.913], [11.911, 3.972, 5.001], [3.734, 3.7, 6.226], [11.442, 4.197, 11.058], [2.815, 8.225, 2.482], [3.211, 6.646, 0.624], [5.177, 10.9, 9.594], [3.619, 6.471, 8.687], [10.085, 2.46, 8.045], [11.404, 11.471, 12.716], [7.667, 4.603, 12.21], [2.684, 1.208, 13.8], [7.487, 10.832, 8.79]], "Se": [[10.883, 9.894, 8.094], [0.423, 11.432, 8.781], [9.479, 2.783, 12.02], [12.452, 9.528, 11.556], [12.997, 0.632, 12.899], [1.928, 4.617, 0.979], [0.89, 0.93, 6.966], [2.815, 4.343, 9.748], [12.252, 3.178, 8.976], [3.88, 4.567, 3.966], [5.774, 11.989, 5.97], [8.053, 5.714, 9.949], [12.449, 3.242, 1.126], [5.307, 5.331, 7.205], [6.413, 14.018, 2.606], [7.189, 2.523, 5.328], [1.536, 1.083, 10.439], [1.83, 6.811, 6.184], [10.199, 6.101, 7.484], [0.134, 3.575, 4.389], [13.462, 11.36, 0.329], [6.54, 2.416, 9.357], [2.808, 12.994, 13.27], [7.381, 8.803, 7.485], [9.165, 6.29, 13.206], [9.194, 10.651, 4.524], [10.91, 1.908, 5.803]], "Sn": [[2.99, 12.647, 2.691], [13.298, 10.062, 6.682], [13.743, 13.908, 1.316], [1.083, 4.078, 7.06], [0.871, 6.168, 3.699], [0.551, 12.736, 11.804], [13.341, 0.501, 9.021], [1.968, 10.398, 0.835], [2.406, 12.56, 7.066], [6.604, 9.585, 4.81], [11.811, 10.867, 2.706], [6.37, 13.544, 12.435], [4.234, 7.084, 4.936]], "Te": [[5.143, 2.061, 13.306], [5.656, 5.595, 0.702], [3.623, 9.629, 7.911], [5.114, 7.152, 11.121], [0.124, 7.403, 9.33], [4.987, 9.799, 1.836], [7.867, 6.397, 4.444], [10.134, 9.909, 0.433], [8.776, 13.596, 13.92], [2.638, 1.458, 2.36], [11.909, 12.698, 6.522], [4.288, 13.382, 9.573], [12.3, 7.509, 4.498], [11.201, 13.685, 2.57], [9.794, 0.021, 9.32], [8.834, 3.06, 1.816], [0.79, 11.904, 4.397], [12.761, 7.369, 0.571], [8.607, 10.312, 11.122]]}}, "structure_relaxed_by_dft": {"cubic_cell_side_angstrom": 14.136, "positions_angstrom": {"Ge": [[2.927, 7.255, 12.398], [12.396, 5.911, 6.648], [11.093, 4.251, 2.749], [8.533, 1.137, 3.829], [6.639, 9.813, 13.734], [8.85, 8.107, 2.486], [9.607, 8.595, 6.391], [10.401, 6.294, 9.896], [10.966, 6.694, 2.319], [6.52, 4.299, 3.181], [0.703, 2.065, 12.429], [6.017, 0.444, 7.951], [2.404, 9.649, 12.195], [1.555, 5.662, 11.108], [13.921, 4.994, 0.216], [5.021, 1.578, 5.953], [4.871, 9.861, 11.855], [1.611, 9.491, 9.82], [9.504, 13.218, 5.35], [7.584, 7.481, 0.36], [10.609, 8.817, 10.318], [4.892, 13.661, 4.386], [13.9, 4.295, 12.023], [7.945, 13.011, 7.439], [13.809, 14.047, 4.881], [5.336, 2.098, 1.854], [8.044, 11.547, 1.025], [7.938, 1.021, 10.918], [7.965, 4.013, 7.911], [11.953, 3.985, 5.088], [3.695, 3.781, 6.255], [11.436, 4.225, 11.203], [2.864, 8.505, 2.389], [3.297, 6.73, 0.644], [5.198, 10.983, 9.643], [3.701, 6.48, 8.872], [10.11, 2.465, 8.107], [11.473, 11.443, 12.671], [7.666, 4.477, 12.23], [2.646, 1.087, 13.759], [7.523, 10.915, 8.824]], "Se": [[10.883, 9.913, 8.145], [0.374, 11.38, 8.884], [9.413, 2.655, 11.967], [12.49, 9.435, 11.615], [12.928, 0.689, 12.991], [2.045, 4.671, 1.04], [0.962, 0.848, 6.915], [3.101, 4.288, 9.936], [12.253, 3.238, 9.038], [3.89, 4.63, 3.968], [5.608, 11.967, 5.929], [8.053, 5.608, 9.984], [12.65, 3.244, 1.216], [5.283, 5.498, 7.157], [6.535, 14.124, 2.606], [7.154, 2.575, 5.419], [1.359, 0.984, 10.402], [1.753, 6.95, 6.139], [10.064, 6.253, 7.425], [0.181, 3.677, 4.522], [13.465, 11.391, 0.444], [6.529, 2.413, 9.346], [2.666, 12.919, 13.082], [7.377, 8.808, 7.662], [9.196, 6.117, 13.281], [8.819, 11.219, 4.11], [11.03, 1.869, 5.905]], "Sn": [[3.117, 12.507, 2.678], [13.392, 9.811, 6.871], [13.702, 13.978, 1.385], [1.063, 4.371, 7.11], [0.805, 6.296, 3.653], [0.209, 12.775, 11.794], [13.278, 0.546, 8.855], [1.859, 10.634, 0.594], [2.472, 12.432, 7.185], [6.612, 9.514, 4.869], [11.399, 10.947, 3.052], [6.36, 13.445, 12.517], [4.222, 7.104, 5.024]], "Te": [[5.078, 1.953, 13.194], [5.683, 5.586, 0.676], [3.622, 9.599, 8.022], [5.27, 7.266, 11.158], [0.225, 7.243, 9.445], [5.163, 9.854, 2.003], [7.776, 6.527, 4.369], [10.159, 9.984, 0.405], [8.836, 13.75, 13.84], [2.649, 1.303, 2.274], [12.091, 12.424, 6.279], [4.309, 13.468, 9.655], [12.303, 7.608, 4.515], [11.117, 13.781, 2.514], [9.758, 14.127, 9.257], [8.943, 3.062, 1.849], [1.07, 11.621, 4.496], [12.889, 7.324, 0.617], [8.663, 10.428, 11.198]]}}, "run_times": ["melt and quench on a learned NEP in LAMMPS, and an anneal on PET-MAD-S 1.6, 6 runs (100 atoms): 995 to 1,108 s each on 4 vCPUs (AMD EPYC).", "r²SCAN+rVV10 relaxation in VASP, 6 runs (100 atoms): 713 to 1,773 s each on 16 vCPUs (AMD EPYC).", "r²SCAN response to a field in VASP, 3 runs (100 atoms): 1,937 to 5,387 s each on 16 vCPUs (AMD EPYC, Intel Xeon).", "r²SCAN+rVV10 elastic constants in VASP, 6 runs (100 atoms): 838 to 1,175 s each on 16 vCPUs (AMD EPYC, Intel Xeon).", "HSE06 levels in VASP, 4 runs (100 atoms): 145 to 200 s each on 16 vCPUs (AMD EPYC, Intel Xeon).", "r²SCAN optical spectrum in VASP, 4 runs (100 atoms): 420 to 727 s each on 16 vCPUs (AMD EPYC).", "r²SCAN+rVV10 force constants in VASP, 2 runs (100 atoms): 492 to 801 s each on 16 vCPUs (AMD EPYC).", "r²SCAN response to a field in VASP, with no result: 107 s on 16 vCPUs (AMD EPYC)."]}